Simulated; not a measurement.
{"formula": "LiAl", "space_group": "Fd-3m", "property": "Seebeck coefficient against doping and temperature", "of": {"carriers": "electrons"}, "method": {"name": "Boltzmann equation at a constant relaxation time, on r²SCAN's bands with spin–orbit coupling", "program": "The DFT code and BoltzTraP2 26.3.1", "known_error": "In our tests on six undoped semimetals at 300 K, it had the wrong sign in four, and missed the measured coefficients by 9 to 177 μV/K. In later tests with the DFT code on ScAs and WSi₂, whose bands overlap by over 1 eV, it had the right signs, and missed their small coefficients by up to 7 μV/K. Our only test on a doped crystal whose bands overlap by over 0.1 eV in r²SCAN was Cu₃SbSe₄, which is really a semiconductor, and there it missed measured coefficients by up to 340 μV/K."}, "notes": ["BoltzTraP2 interpolated the bands from 684 k-points that symmetry leaves distinct, and misses further points near the edges by about 5 meV.", "Each mass is that of one parabolic band with as many electrons and the same conductivity or Seebeck coefficient. Those are of the electrons alone, and count the undoped crystal's own among them.", "While one sign of carrier conducts, the coefficient depends on how the relaxation time changes with energy, and not on its length. The second set of values has scattering in proportion to the density of states, which in doped crystals missed measurements by more, nearly always falling short, and sometimes had the wrong sign. Among undoped semimetals it had the measured sign in CoSi, NbP, NbAs, TaAs and ScAs, but on r²SCAN's bands not in Fe₂VAl.", "Doping only moves the Fermi level in the static crystal's bands, which is crude at 10²¹ per cm³. Phonon drag and polarons are left out, and whether the crystal can be so doped or so heated isn't calculated."], "caution": "Some of these results are doubtful; see the notes after them.", "structure": {"origin_choice": 2, "cell": {"a": 6.343}, "sites": [["Li", "8a", 0.125, 0.125, 0.125], ["Al", "8b", 0.375, 0.375, 0.375]], "relaxed_in": "r²SCAN", "starting_structure": "a calculated one from the Materials Project"}, "values": {"net_doping_per_cm3": [1e+18, 1e+19, 1e+20, 1e+21], "seebeck_coefficient_microvolt_per_K": {"300 K": [-17, -17, -18, -24], "600 K": [-24, -24, -27, -43], "900 K": [-27, -27, -31, -56]}, "seebeck_coefficient_with_scattering_by_density_of_states_microvolt_per_K": {"300 K": [27, 27, 21, -5], "600 K": [60, 60, 57, 16], "900 K": [65, 65, 64, 38]}, "conductivity_over_relaxation_time_1e18_per_ohm_m_s": {"300 K": [140, 140, 140, 170], "600 K": [140, 140, 150, 180], "900 K": [160, 160, 160, 190]}, "undoped_seebeck_coefficient_microvolt_per_K": {"300 K": -17, "600 K": -24, "900 K": -27}, "undoped_seebeck_coefficient_with_scattering_by_density_of_states_microvolt_per_K": {"300 K": 27, "600 K": 60, "900 K": 65}, "undoped_conductivity_over_relaxation_time_1e18_per_ohm_m_s": {"300 K": 140, "600 K": 140, "900 K": 160}, "undoped_carriers_of_each_sign_per_cm3": {"300 K": 5.7e+20, "600 K": 6.2e+20, "900 K": 7.1e+20}, "fermi_level_above_the_conduction_band_bottom_eV": {"300 K": [0.11, 0.11, 0.12, 0.19], "600 K": [0.09, 0.09, 0.1, 0.18], "900 K": [0.07, 0.07, 0.08, 0.17]}, "conductivity_mass_in_electron_masses": {"300 K": [0.35, 0.35, 0.35, 0.35], "600 K": [0.35, 0.35, 0.35, 0.36], "900 K": [0.36, 0.36, 0.36, 0.36]}, "seebeck_mass_in_electron_masses": {"300 K": [2.5, 2.5, 2.5, 2.5], "600 K": [2.5, 2.5, 2.5, 2.5], "900 K": [2.5, 2.5, 2.5, 2.5]}, "highest_power_factor_over_relaxation_time_1e10_W_per_m_K2_s": {"300 K": 10, "600 K": 33, "900 K": 59}, "doping_at_that_power_factor_per_cm3": {"300 K": 1e+21, "600 K": 1e+21, "900 K": 1e+21}, "seebeck_coefficient_at_that_power_factor_microvolt_per_K": {"300 K": -24, "600 K": -43, "900 K": -56}, "overlap_of_these_bands_eV": 0.4}, "ground_state": {"method": "r²SCAN", "program": "dft", "energy_above_hull_meV_per_atom": 0, "magnetic_order": "none"}, "notes_on_the_results": {"notes": ["The undoped crystal's own electrons and holes change the coefficient by 10 μV/K or more up to 10²¹ per cm³ at 300 K, up to 10²¹ at 600 K and up to 10²¹ at 900 K, and the second set's often at heavier doping and lower temperature too. Those values hang on the overlap, and on giving electrons and holes the same relaxation time. r²SCAN can close a real gap. HSE06 gives these bands no gap.", "The bands have an overlap of 0.40 eV, against an overlap of 0.40 eV without spin–orbit coupling. A narrow gap or an overlap can change much with the method, and these results with it.", "Within 0.3 eV of their bottom, the conduction bands have minima at a point near k = (0.92, 0, 0) (3 valleys). Here k is in the reciprocal axes of the conventional cell. Valleys with a barrier of under 15 meV between them count as one.", "If the real crystal has a gap, even HSE06 may leave it too narrow or closed, since the structure was relaxed without one, which can move the bonds that set it.", "The undoped values hang on the overlap, and the coefficient above all on the assumption that electrons and holes have the same relaxation time. At 300, 600 and 900 K the two sets disagree even in its sign, so the bands alone don't settle it.", "The highest power factor is sought among the dopings of 10¹⁷ to 10²¹ per cm³ that give the coefficient the carriers' own sign, and leave the Fermi level within 0.5 eV of the overlap. At 300, 600 and 900 K it is still rising at one of those limits. At 300, 600 and 900 K its coefficient is under 100 μV/K in size, so the carriers' own conduction of heat would leave a poor thermoelectric."]}, "run_times": {"this_property": ["r²SCAN+SOC single point with band energies (4 atoms, 9×9×9 k-mesh, bands at 35 k-points): 8 s on 4 vCPUs (AMD EPYC).", "r²SCAN+SOC single point with band energies, 3 runs (4 atoms, 9×9×9 k-mesh): from 6 s (bands at 183 k-points) to 7 s (bands at 253 k-points) on 16 vCPUs (AMD EPYC), summing to 19 s.", "BoltzTraP2, band interpolation and Boltzmann transport (4 atoms, 6 bands, 684 irreducible k-points): 44 s on 4 vCPUs (AMD EPYC).", "BoltzTraP2, band interpolation and search for valleys (4 atoms, 6 bands, 684 irreducible k-points): 53 s on 4 vCPUs (AMD EPYC).", "Together these used 12 vCPU-minutes."]}}